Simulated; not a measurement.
{"material": "amorphous Ti₅₄Ni₄₆", "family": "amorphous metals", "design": {"base": "Ti", "second": "Ni", "second_percent": 46, "third": null, "third_percent": 0, "fourth": null, "fourth_percent": 0}, "nominal_atomic_percent": {"Ni": 46.0, "Ti": 54.0}, "method": "The learned potential PET-MAD-S 1.6 cooled 6 melts of about 100 atoms (starting temperature 1500 to 1700 K) at 12 to 13 K/ps, with its pressure corrected to DFT's, to 45% of their starting temperature, and then to 300 K in a few ps. r²SCAN then relaxed each glass's atoms and volume at 0 K. So fast a quench leaves more disorder than a real glass has, and the composition may really crystallise or unmix. VASP then calculated the cells in r²SCAN at one k-point, without spin. A cell counts as relaxed if no force is over 0.15 eV/Å. A learned potential proposes how the ions follow a strain, and directions in which it slides are pinned. That can leave one cell's modulus a fifth too high. The moduli are Voigt's averages, an upper bound. Neighbours are counted within the mean of their solid-angle shells, and their means are over the atoms. The mean bond length averages each kind of bond's median. In the list of neighbours alone, the pairs of Ti with any metal are instead counted up to the first minimum in each pair's radial distribution function, pooled over our metallic glasses: 3.56 Å for Ni–Ti and 3.84 Å for Ti–Ti. Those minima are broad, and cutoffs that were 0.1 Å shorter would lower the count around Ti by 2%. The longest of those pairs needn't touch. The solid-angle shells leave out a large atom's furthest neighbours, so the mean coordination number is under this list's average of 13.5, and the mean bond length is shorter than it would be over this list's pairs. Counts up to those minima weren't in the check against measurements. The formation energy is from the elements' crystals and molecules, whose runs had their own cutoff and k-meshes, with no correction.", "check_against_measurements": {"summary": "Against measurements on amorphous metals, this method's mean error, and its root-mean-square error in a change, were: density 3% high and 9% (31 cases); Young's modulus 9% low and 17% (58 cases, and 2 with no value). Over amorphous materials of all sorts, they were 1% high and 2% for 50 bond lengths, and 1% high and 13% for 53 coordination numbers. No formation energy or thermal conductivity was compared. Magnetisations were compared almost only for alloys rich in Fe, Co and Ni. The spins start parallel, so a dilute alloy can keep a moment here and really be no ferromagnet, as Co₄₅Y₅₅ did, with 0.12 T.", "properties": {"density": {"bar": "missed, with an error in a change of 9%, against a bar of 5.5% and 80% for predicting no change", "least_change_taken_as_resolved": "10%"}, "Young's modulus": {"bar": "missed, with an error in a change of 17% (20% among films), against a bar of 11% and 81% for predicting no change", "least_change_taken_as_resolved": "22%"}}}, "density_g_per_cm3": {"mean": 6.347, "standard_error": 0.007, "cells": 6}, "youngs_modulus_gpa": null, "mean_coordination": {"mean": 12.363, "standard_error": 0.047, "cells": 6}, "mean_bond_length_angstrom": {"mean": 2.7, "standard_error": 0.004, "cells": 6}, "formation_energy_ev_per_atom": {"mean": -0.267, "standard_error": 0.003, "cells": 6}, "reuss_lower_bound_on_youngs_modulus_gpa": null, "neighbours": {"Ni": {"Ni": {"number": 3.855, "median_distance_angstrom": 2.573}, "Ti": {"number": 7.775, "median_distance_angstrom": 2.608}}, "Ti": {"Ni": {"number": 6.623, "median_distance_angstrom": 2.608}, "Ti": {"number": 8.389, "median_distance_angstrom": 2.999}}}, "notes_on_the_results": {"why_null": "Values of youngs_modulus_gpa and reuss_lower_bound_on_youngs_modulus_gpa that aren't known to be sound are left out."}, "run_times": ["melt and quench on the learned potential PET-MAD-S 1.6 (with VASP's single points, to correct its pressure), 6 runs (100 atoms): 7,039 to 7,204 s each on 4 vCPUs (AMD EPYC).", "r²SCAN relaxation in VASP, 6 runs (100 atoms): 1,568 to 6,221 s each on 16 vCPUs (AMD EPYC, Intel Xeon).", "r²SCAN elastic constants in VASP, 6 runs (100 atoms): 1,159 to 2,290 s each on 16 vCPUs (AMD EPYC, Intel Xeon)."]}